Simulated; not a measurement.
{"formula": "Ba6RhPd2Ag", "space_group": "R3", "property": "magnetic ground state among collinear orders", "method": {"name": "r²SCAN", "program": "dft", "known_error": "On metals with no moment on V to Ni or in an f shell in our tests, it told rightly whether a magnet has a net moment or is an antiferromagnet in 4 of 7, gave moments to 7 of 18 that have no magnetic order, and made weak magnets' moments several times too large. Its competing phases and elements may have used any of our builds. Put on one zero, their energies agreed within 0.13 meV per atom in nine of ten, but about one magnetic run in fifty ended in another state."}, "notes": ["r²SCAN can give a metal moments that are too large, or that the real one lacks, and can choose the wrong order."], "caution": "Some of these results are doubtful; see the notes after them.", "structure": {"cell": {"a": 7.964, "c": 21.649}, "sites": [["Ba", "9b", 0.0016, 0.6534, 0], ["Ba", "9b", 0.007, 0.3659, 0.1749], ["Rh", "3a", 0, 0, 0.6019], ["Pd", "3a", 0, 0, 0.2341], ["Pd", "3a", 0, 0, 0.7471], ["Ag", "3a", 0, 0, 0.1003]], "relaxed_in": "r²SCAN", "starting_structure": "a calculated one from the Alexandria database"}, "values": {"magnetic_order": "ferromagnetic", "kind_of_order_is_decided_in_this_method": false, "net_moment_μB_per_formula_unit": 0.45, "magnetisation_T": 0.013, "spin_polarisation_at_fermi_level_percent": -32, "list_of_orders": [{"order": "parallel spins", "energy_meV_per_magnetic_atom": 0}, {"order": "no moments", "energy_meV_per_magnetic_atom": 26}]}, "ground_state": {"method": "r²SCAN", "program": "dft", "energy_above_hull_meV_per_atom": 47}, "notes_on_the_results": {"notes": ["By their coarse meshes of k-points, the list's energies can be several meV off.", "The polarisation is averaged over about 0.1 eV, and is negative since it favours the minority spin.", "The magnetic order is undecided, since no order with opposed spins was tried. The values are for parallel spins. The moment lies between the atoms.", "This is the lowest state found from two collinear starts. The list's distances and energies, per Rh, are from rougher runs with fewer k-points, on the structure relaxed from parallel spins. With the two compared states relaxed and with the full k-points, the best other state lies 25 meV per Rh higher. Most of the moment lies outside the spheres of the atoms that count as magnetic, so these energies aren't couplings between those atoms' spins."]}}